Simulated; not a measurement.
{"formula": "Sr3Ca4", "space_group": "Immm", "property": "plasma frequency and Fermi velocity", "method": {"name": "r²SCAN", "program": "The DFT code and BoltzTraP2 26.3.1", "known_error": "In our tests on 28 metals, its plasma frequencies missed the measured ones by 13% in the median and were mostly too high, most of all in the magnets Fe and FeSn, at 1.7 and 2.6 times the measured."}, "notes": ["BoltzTraP2 interpolated the bands from 2452 irreducible k-points. The sums over the Fermi surface are at 300 K, without spin–orbit coupling. The plasma frequency is Drude's, unscreened. All electrons are taken to have one mean free path λ, which isn't calculated. Correlations that make electrons heavier are left out.", "These are the figures of the magnetic order that is given, and can change much with that order."], "caution": "The crystal's structure or ground state is in some doubt; see the notes after the results.", "values": {"plasma_frequency_eV": 3.2, "rms_fermi_velocity_1e5_m_per_s": 4.26, "resistivity_times_mean_free_path_1e-16_ohm_m2": 22.4, "lowest_plasma_frequency_eV": 2.99, "highest_plasma_frequency_eV": 3.32, "resistivity_times_mean_free_path_along_best_axis_1e-16_ohm_m2": 21.3, "resistivity_times_mean_free_path_along_worst_axis_1e-16_ohm_m2": 25.0, "spin_polarisation_of_current_percent": 5}, "structure": {"cell": {"a": 4.119, "b": 5.732, "c": 28.846}, "sites": [["Sr", "2a", 0, 0, 0], ["Sr", "4i", 0, 0, 0.1445], ["Ca", "4i", 0, 0, 0.2836], ["Ca", "4i", 0, 0, 0.4277]], "relaxed_in": "r²SCAN", "starting_structure": "a calculated one from the Alexandria database"}, "ground_state": {"method": "r²SCAN", "program": "dft", "energy_above_hull_meV_per_atom": 25, "magnetic_order": "ferromagnetic", "kind_of_order_is_decided_in_this_method": false}, "notes_on_the_results": {"notes": ["The plasma frequency is 3.32 eV along c, 3.27 along b and 2.99 along a, with a root mean square of 3.20.", "The resistivity times λ is 21.3 × 10⁻¹⁶ Ω m² along c, 21.4 along b and 25.0 along a, with a harmonic mean of 22.4.", "The mean plasma frequency is 2.31 eV for the majority spin and 2.21 eV for the minority spin, which add in squares. In these sums the two spins have 0.46 and 0.59 states per eV and atom, with root-mean-square velocities of 4.63 and 3.94 × 10⁵ m/s. With one relaxation time, the current's spin polarisation is 5%, in favour of the majority spin.", "The remaining notes are on the crystal's structure and ground state.", "The magnetic order is undecided, since the lowest states are too close to rank with confidence. DFT often gives a metal weak moments that the real one lacks, so this one's may not be real."]}, "run_times": {"this_property": ["r²SCAN single point with band energies, 10 runs (7 atoms, 288 k-points, spin-polarised): from 39 s (bands at 130 k-points) to 70 s (bands at 1,226 k-points) on 16 vCPUs (AMD EPYC), summing to 8.8 min.", "BoltzTraP2, band interpolation and Boltzmann transport, 5 runs (7 atoms): from 5 s (20 bands, 65 irreducible k-points) to 45 s (21 bands, 2,452 irreducible k-points) on 4 vCPUs (AMD EPYC), summing to 73 s.", "Together these used 2.4 vCPU-hours."]}}